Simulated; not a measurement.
{"formula": "SrCaAg2As2", "space_group": "P-3m1", "property": "elastic stiffness", "method": {"name": "r²SCAN, from the stresses under strains of about 2% with the atoms relaxed, at 0 K", "program": "dft", "known_error": "In our tests of r²SCAN on semiconductors and insulators without moments, the bulk modulus was typically 6% from the measured one (167 crystals), and the shear modulus 4%, mostly too high (57). The strained cells have tetrahedra with Blöchl's correction."}, "notes": ["The constants are the independent ones, in Voigt's notation, with x along a and y in the plane of a and b.", "The first three moduli are a polycrystal's, as Hill's means of Reuss's and Voigt's bounds, and they give the sound speeds and the Debye temperature. The hydrostatic bulk modulus is a single crystal's, in the limit of zero pressure. The minimum conductivity is Cahill's estimate of what vibrations alone would carry in the same solid fully disordered, at high temperature, and isn't the crystal's.", "An elastically stable crystal can still have unstable vibrations."], "caution": "The crystal's structure or ground state is in some doubt; see the notes after the results.", "values": {"bulk_modulus_GPa": 58.2, "shear_modulus_GPa": 34.0, "young_modulus_GPa": 85.4, "poisson_ratio": 0.26, "elastically_stable": true, "elastic_constants_GPa": {"C11": 136, "C12": 56.2, "C13": 26.3, "C33": 71.9, "C44": 28.8, "C14": 5.8}, "density_g_per_cm3": 5.79, "hydrostatic_bulk_modulus_GPa": 53.9, "bulk_modulus_bounds_GPa": [53.9, 62.5], "shear_modulus_bounds_GPa": [32.7, 35.3], "universal_anisotropy_index": 0.55, "bulk_over_shear_modulus": 1.71, "young_moduli_along_x_y_z_GPa": [107, 107, 64.7], "linear_compressibilities_along_x_y_z_per_TPa": [3.66, 3.66, 11.2], "longitudinal_sound_speed_km_per_s": 4.23, "transverse_sound_speed_km_per_s": 2.42, "mean_sound_speed_km_per_s": 2.69, "debye_temperature_K": 279, "minimum_lattice_thermal_conductivity_W_per_m_K": 0.61}, "structure": {"cell": {"a": 4.499, "c": 8.063}, "sites": [["Sr", "1a", 0, 0, 0], ["Ca", "1b", 0, 0, 0.5], ["Ag", "2d", "1/3", "2/3", 0.2707], ["As", "2d", "1/3", "2/3", 0.7408]], "relaxed_in": "r²SCAN", "starting_structure": "a calculated one from the Open Quantum Materials Database"}, "ground_state": {"method": "r²SCAN", "program": "dft", "energy_above_hull_meV_per_atom": 19, "magnetic_order": "none"}, "notes_on_the_results": {"notes": ["The remaining notes are on the crystal's structure and ground state.", "In r²SCAN, a gap as narrow as this crystal's is often half the real one, or less."]}, "run_times": {"this_property": ["r²SCAN relaxation in a fixed cell for the elastic constants, 4 runs (6 atoms, 2,025 k-points): from 24 s (3 steps) to 32 s (4 steps) on 16 vCPUs (AMD EPYC), summing to 1.9 min."]}}